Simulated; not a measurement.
{"formula": "LaSeF", "space_group": "Pnma", "property": "lattice thermal conductivity", "of": {"temperature_K": 300}, "method": {"name": "the phonons' Boltzmann equation with three-phonon, four-phonon and isotope scattering, and wave-like tunnelling between branches, on forces from r²SCAN+rVV10", "program": "The DFT code, phono3py 4.13 and FourPhonon 1.3, with our own scripts for the force constants", "known_error": "In our test of r²SCAN near 300 K on 44 crystals that are bonded in three dimensions, it lay typically 13% above single crystals' measured values and 50% above polycrystals', and one in ten was off by a factor of 2."}, "notes": ["The crystal is taken as perfectly ordered, and any mixing of its elements on one kind of site, as in a solid solution, would usually lower the conductivity, and greatly if their masses differ widely.", "The conductivity is a mean over directions, for the perfect lattice as it is at 0 K, whether or not that survives to this temperature.", "The force constants were fitted to the forces in 118 randomly displaced supercells, with Born charges found by perturbation theory with r²SCAN.", "The strongest bonds set the cubic forces' share, which says little of a loosely held atom.", "The carriers' medians are weighted by the heat that each mode carries, and that of the free path needn't be the product of the other two. These medians follow whichever modes still carry the heat, so more scattering can raise them.", "The carriers' speed along a direction is only its part that way, and the figures that name no direction are of the mean.", "Branches are counted from the lowest at each wavevector.", "The phonons' mesh has 675 wavevectors, and a listed mode's share of the heat is that of all its equivalent wavevectors together. The modes nearest Γ also stand for the longer waves that the mesh misses, so their shares, and those of the lowest frequencies, depend on the mesh. The four-phonon rates are sampled at random, so the lifetime and share of a mode that is scattered mostly that way can be far off.", "Tunnelling between branches is in the conductivity, and is left out of the shares of the heat and of the medians.", "Wavevectors q are in the reciprocal axes of the conventional cell.", "The remaining notes are on the crystal's structure and ground state.", "The gap in r²SCAN+rVV10 is typically 20 to 30% too narrow, by our tests."], "caution": "Some of these results are doubtful; see the notes after them.", "structure": {"cell": {"a": 10.549, "b": 4.332, "c": 6.597}, "sites": [["La", "4c", 0.087, 0.25, 0.2321], ["Se", "4c", 0.3419, 0.25, 0.0385], ["F", "4c", 0.4538, 0.25, 0.5762]], "relaxed_in": "r²SCAN+rVV10", "starting_structure": "a guess, made by putting other elements into another crystal's structure, and relaxing or resizing it with learned potentials"}, "values": {"conductivity_W_per_m_K": 3.4, "conductivity_by_axis_W_per_m_K": {"a": 2.2, "b": 5.4, "c": 2.6}, "isotopically_pure_conductivity_W_per_m_K": 3.4, "conductivity_in_100_nm_grains_W_per_m_K": 2.5, "conductivity_by_axis_within_one_100_nm_grain_W_per_m_K": {"a": 1.6, "b": 4.0, "c": 1.7}, "frequency_below_which_heat_is_carried_in_100_nm_grains_cm-1": {"50%": 49, "90%": 146}, "percent_of_heat_by_the_lowest_three_branches_in_100_nm_grains": 54, "lattice_thermal_diffusivity_mm2_per_s": 2.2, "isochoric_heat_capacity_MJ_per_m3_K": 1.55, "heat_carriers": {"median_free_path_nm": 25, "median_speed_km_per_s": 2.0, "median_lifetime_ps": 12, "percent_of_heat_capacity_that_carries_half_the_heat": 1.8}, "heat_carriers_along_the_best_direction": {"median_speed_km_per_s": 1.8, "median_lifetime_ps": 9.0, "percent_of_heat_capacity_that_carries_half_the_heat": 1.8}, "heat_carriers_along_the_worst_direction": {"median_speed_km_per_s": 1.4, "median_lifetime_ps": 15, "percent_of_heat_capacity_that_carries_half_the_heat": 0.53}, "frequency_below_which_heat_is_carried_cm-1": {"50%": 39, "90%": 124}, "percent_of_heat_by_frequency_cm-1": {"0 to 20": 17, "20 to 40": 35, "40 to 60": 21, "60 to 80": 9, "80 to 100": 4, "100 to 120": 4, "120 to 140": 3, "140 to 160": 1, "160 to 180": 1, "180 to 200": 1, "over 200": 4}, "percent_of_heat_by_branch": {"1": 23, "2": 24, "3": 16, "4": 11, "5": 6, "6": 2, "7 to 36": 18}, "modes_that_carry_the_most_heat": [{"branch": 2, "at": "q = (1/5, 1/15, 1/9)", "equivalent_wavevectors": 8, "frequency_cm-1": 24, "speed_km_per_s": 2.7, "lifetime_ps": 45, "percent_of_heat": 2.5}, {"branch": 3, "at": "q = (0, 1/15, 0)", "equivalent_wavevectors": 2, "frequency_cm-1": 24, "speed_km_per_s": 4.6, "lifetime_ps": 43, "percent_of_heat": 1.8}, {"branch": 4, "at": "q = (1/5, 0, 1/9)", "equivalent_wavevectors": 4, "frequency_cm-1": 37, "speed_km_per_s": 4.1, "lifetime_ps": 21, "percent_of_heat": 1.5}, {"branch": 4, "at": "q = (1/5, 1/15, 1/9)", "equivalent_wavevectors": 8, "frequency_cm-1": 40, "speed_km_per_s": 3.7, "lifetime_ps": 14, "percent_of_heat": 1.4}, {"branch": 2, "at": "q = (0, 1/15, 1/9)", "equivalent_wavevectors": 4, "frequency_cm-1": 18, "speed_km_per_s": 2.3, "lifetime_ps": 65, "percent_of_heat": 1.4}, {"branch": 2, "at": "q = (0, 1/15, 0)", "equivalent_wavevectors": 2, "frequency_cm-1": 11, "speed_km_per_s": 2.2, "lifetime_ps": 140, "percent_of_heat": 1.4}, {"branch": 3, "at": "q = (0, 1/15, 1/9)", "equivalent_wavevectors": 4, "frequency_cm-1": 31, "speed_km_per_s": 4.0, "lifetime_ps": 22, "percent_of_heat": 1.4}, {"branch": 1, "at": "q = (0, 0, 1/9)", "equivalent_wavevectors": 2, "frequency_cm-1": 12, "speed_km_per_s": 2.1, "lifetime_ps": 140, "percent_of_heat": 1.4}], "heat_capacity_weighted_anharmonic_linewidth_percent_of_frequency": 3.3, "cubic_forces_at_classical_thermal_displacements_percent_of_harmonic": 19, "four_phonon_percent_of_heat_carrying_phonons_scattering": 17, "tunnelling_percent_of_conductivity": 6}, "ground_state": {"method": "r²SCAN+rVV10", "program": "dft", "energy_above_hull_meV_per_atom": 104, "magnetic_order": "none"}, "notes_on_the_results": {"notes": ["The conductivity would be 24% higher without four-phonon scattering, and 2% lower in the relaxation-time approximation.", "Our own correction for the longest sound waves, which phono3py's mesh samples poorly, gives 9% of the conductivity.", "The grains' walls are taken to scatter every phonon. The conductivity in grains includes 0.20 W/(m K) of tunnelling, which was calculated again with the walls' scattering added to the modes' widths. The values by axis within one grain include tunnelling.", "Tunnelling isn't calculated again for the mean values without four-phonon scattering and with one isotope of each element, but is held at 0.20 W/(m K).", "By the fitted force constants, the lowest optical mode at Γ is 28 cm⁻¹, moving the atoms mostly along b, with 65% of its kinetic energy on La and 27% on Se; and the lowest mode of the waves that double the cell, at q = (1/2, 0, 0), is 20 cm⁻¹, moving the atoms mostly along b, with 62% of its kinetic energy on La and 30% on Se. Under 40 cm⁻¹ the fit can be off by tens of cm⁻¹, and can hide a weak instability. A mode can be low because its atoms are heavy, so these shares needn't show which atom is held most loosely.", "A separate calculation of its harmonic spectrum, by frozen waves, found no imaginary mode at its own wavevectors.", "The remaining notes are on the crystal's structure and ground state.", "The crystal lies 104 meV per atom above another structure of this formula, one from the Materials Project in space group P6_3/mmc."]}, "run_times": {"this_property": ["Drawing of randomly displaced supercells: 1 s on 4 vCPUs (AMD EPYC).", "r²SCAN+rVV10 single point, 110 runs: from 8 s (60 atoms, 2 k-points) to 49 s (60 atoms, 6 k-points) on 16 vCPUs (Intel Xeon), summing to 34 min.", "r²SCAN+rVV10 single point, 12 runs: from 20 s (36 atoms, 3 k-points) to 31 s (36 atoms, 4 k-points) on 4 vCPUs (Intel Xeon), summing to 4.9 min.", "r²SCAN DFPT permittivity and Born charges with their ground state (12 atoms, 36 k-points, further k-points of its own for the field's response): 38 s on 16 vCPUs (Intel Xeon).", "phono3py and FourPhonon, phonon Boltzmann transport with three-phonon scattering and randomly sampled four-phonon processes, after a fit of force constants to given forces (12 atoms, 675 three-phonon q-points): 2.8 min on 16 vCPUs (AMD EPYC).", "Together these used 10 vCPU-hours."]}}